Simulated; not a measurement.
{"formula": "Th2(BO4)(PO4)", "space_group": "P2_1/c", "property": "refractive index and optical absorption", "method": {"name": "r²SCAN by independent particles, moved to HSE06's gap, without excitons, local fields, phonons or spin–orbit coupling", "program": "dft", "known_error": "In our tests on 54 crystals with direct gaps over 1.2 eV, it missed the refractive index measured below the gap by 3% on average, while Abbe numbers were about a quarter too high, and absorption near the edge was often only half the measured."}, "notes": ["The onsets share the error of HSE06's gap. In our tests on 19 crystals other than halides to which it gave over 6 eV, HSE06 missed the measured gap, mostly an edge of absorption, by 0.65 eV on average, and was usually too narrow.", "The remaining notes are on the crystal's structure and ground state.", "The gap in r²SCAN is typically 20 to 30% too narrow, by our tests."], "structure": {"cell": {"a": 8.522, "b": 7.947, "c": 8.269, "beta": 103.49}, "sites": [["Th", "4e", 0.186, 0.1943, 0.0453], ["Th", "4e", 0.2393, 0.6835, 0.9231], ["B", "4e", 0.0317, 0.5586, 0.2165], ["P", "4e", 0.4559, 0.0452, 0.7829], ["O", "4e", 0.0553, 0.1065, 0.6511], ["O", "4e", 0.089, 0.5627, 0.4005], ["O", "4e", 0.1101, 0.6999, 0.1511], ["O", "4e", 0.144, 0.0877, 0.3222], ["O", "4e", 0.3591, 0.5754, 0.6754], ["O", "4e", 0.366, 0.19, 0.844], ["O", "4e", 0.3878, 0.0457, 0.5924], ["O", "4e", 0.4304, 0.6253, 0.3563]], "relaxed_in": "r²SCAN", "starting_structure": "a measured one from the Crystallography Open Database"}, "values": {"refractive_index_at_long_wavelengths": 1.91, "electronic_permittivity": 3.64, "refractive_index_at_589_nm": 1.93, "refractive_index_at_589_nm_by_polarisation": {"at 43° from a": 1.91, "at 29° from c": 1.93, "along b": 1.95}, "birefringence_at_long_wavelengths": 0.038, "birefringence_at_589_nm": 0.039, "abbe_number": 59, "onset_of_direct_absorption_at_1_per_μm_eV": 6.7, "onset_above_band_gap_eV": 0.04, "onset_of_direct_absorption_at_10_per_μm_eV": 6.92, "direct_absorption_at_589_nm_per_μm": 0, "efficiency_of_an_ideal_solar_cell_0.5_μm_thick_by_direct_absorption_percent": 0.0}, "ground_state": {"method": "r²SCAN", "program": "dft", "energy_above_hull_meV_per_atom": 0, "magnetic_order": "none"}, "notes_on_the_results": {"notes": ["Every transition is moved up by 1.48 eV, which makes the least direct gap 6.66 eV, as in HSE06. That is also its band gap.", "The transition across r²SCAN's least direct gap, at Γ, is forbidden or nearly so: its Kane energy 2|p|²/m is under 0.01 eV. The first transition at that point whose mean Kane energy is 1 eV or more lies 0.87 eV higher.", "The polarisations' onsets lie close together: their spread, from where one reaches 1 per μm to where all do, is 0.02 eV.", "Up to 14 eV, the mean ε₂, smoothed by 0.1 eV, has peaks of 3.4 at 7.8 eV and 4.7 at 11.8 eV."]}, "run_times": {"this_property": ["HSE06 single point with band energies (48 atoms, 12 k-points, bands at 8 k-points): 57 s on 16 vCPUs (AMD EPYC).", "r²SCAN single point with independent-particle optics (48 atoms, 36 k-points, 18-point k-mesh for the optics, 382 bands, k·p interpolation between the k-points): 79 s on 16 vCPUs (AMD EPYC).", "r²SCAN single point with independent-particle optics (48 atoms, 36 k-points, 1 k-point for the optics, 179 empty bands): 28 s on 16 vCPUs (AMD EPYC).", "Together these used 44 vCPU-minutes."]}}